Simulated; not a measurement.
{"formula": "C12H10CuIN6", "space_group": "P-1", "property": "electric field gradients and quadrupole couplings", "method": {"name": "r²SCAN+rVV10", "program": "dft", "known_error": "In our tests on 74 crystals, 83 quadrupole couplings of various elements lay typically 10% from the measured ones, and within 25% four times in five, though small ones can be far off."}, "notes": ["The gradients are for atoms at rest. Vzz is the tensor's principal value of largest size. A coupling is the size of eQVzz/h, for the isotope's tabulated quadrupole moment Q (Stone, IAEA, INDC(NDS)-0833, 2021). A site's number counts its element's sites in the structure's order.", "Spin–orbit coupling is left out, which can move the gradients at and beside I. In our tests it moved some heavy elements' by next to nothing, and Bi's in Bi₂Se₃ by over half.", "Our tests had no ²H, and no ¹⁴N in a molecule. Where water or a CH₃, NH₃ or NH₄ group turns, a measured coupling is an average, and can be far smaller.", "The remaining notes are on the crystal's structure and ground state.", "r²SCAN binds monovalent Cu in halides too weakly against divalent Cu and the metal, by 0.3 to 0.5 eV for each Cu atom in our tests against measurement. So it makes the real CuCl, CuBr and CuI unstable, and halides with less Cu too stable.", "r²SCAN+rVV10 puts Cu's and Ag's filled d levels too high, so such a compound's gap is typically 0.6 to 1.1 eV too narrow, and can close."], "caution": "Some of these results are doubtful; see the notes after them.", "values": {"sites": {"Cu": {"Vzz_1e21_V_per_m2": 4.36, "asymmetry": 0.26, "Vzz_axis": "at 85° to its shortest bond (to N)", "isotope": "63Cu", "quadrupole_coupling_size_MHz": 23.2, "highest_NQR_line_MHz": 11.7}, "C1": {"Vzz_1e21_V_per_m2": 2.93, "asymmetry": 0.79}, "C2": {"Vzz_1e21_V_per_m2": -1.71, "asymmetry": 0.52}, "C3": {"Vzz_1e21_V_per_m2": 3.09, "asymmetry": 0.18}, "C4": {"Vzz_1e21_V_per_m2": -1.82, "asymmetry": 0.83}, "C5": {"Vzz_1e21_V_per_m2": 3.13, "asymmetry": 0.05}, "C6": {"Vzz_1e21_V_per_m2": -2.11, "asymmetry": 0.55}, "C7": {"Vzz_1e21_V_per_m2": 3.92, "asymmetry": 0.01}, "C8": {"Vzz_1e21_V_per_m2": 1.95, "asymmetry": 0.83}, "C9": {"Vzz_1e21_V_per_m2": 3.08, "asymmetry": 0.28}, "C10": {"Vzz_1e21_V_per_m2": 3.82, "asymmetry": 0.02}, "C11": {"Vzz_1e21_V_per_m2": 3.27, "asymmetry": 0.01}, "C12": {"Vzz_1e21_V_per_m2": 3.21, "asymmetry": 0.68}, "N1": {"Vzz_1e21_V_per_m2": -6.62, "asymmetry": 0.82, "isotope": "14N", "quadrupole_coupling_size_MHz": 3.27, "highest_NQR_line_MHz": 3.12}, "N2": {"Vzz_1e21_V_per_m2": -8.81, "asymmetry": 0.56, "isotope": "14N", "quadrupole_coupling_size_MHz": 4.35, "highest_NQR_line_MHz": 3.88}, "N3": {"Vzz_1e21_V_per_m2": -7.43, "asymmetry": 0.13, "isotope": "14N", "quadrupole_coupling_size_MHz": 3.67, "highest_NQR_line_MHz": 2.87}, "N4": {"Vzz_1e21_V_per_m2": -6.65, "asymmetry": 0.58, "isotope": "14N", "quadrupole_coupling_size_MHz": 3.29, "highest_NQR_line_MHz": 2.95}, "N5": {"Vzz_1e21_V_per_m2": 11.9, "asymmetry": 0.98, "isotope": "14N", "quadrupole_coupling_size_MHz": 5.88, "highest_NQR_line_MHz": 5.85}, "N6": {"Vzz_1e21_V_per_m2": -9.25, "asymmetry": 0.21, "isotope": "14N", "quadrupole_coupling_size_MHz": 4.57, "highest_NQR_line_MHz": 3.66}, "H1": {"Vzz_1e21_V_per_m2": 2.83, "asymmetry": 0.07, "isotope": "2H", "quadrupole_coupling_size_MHz": 0.196, "highest_NQR_line_MHz": 0.15}, "H2": {"Vzz_1e21_V_per_m2": 2.92, "asymmetry": 0.05, "isotope": "2H", "quadrupole_coupling_size_MHz": 0.202, "highest_NQR_line_MHz": 0.154}, "H3": {"Vzz_1e21_V_per_m2": 2.79, "asymmetry": 0.06, "isotope": "2H", "quadrupole_coupling_size_MHz": 0.193, "highest_NQR_line_MHz": 0.148}, "H4": {"Vzz_1e21_V_per_m2": 2.82, "asymmetry": 0.03, "isotope": "2H", "quadrupole_coupling_size_MHz": 0.195, "highest_NQR_line_MHz": 0.148}, "H5": {"Vzz_1e21_V_per_m2": 3.31, "asymmetry": 0.17, "isotope": "2H", "quadrupole_coupling_size_MHz": 0.228, "highest_NQR_line_MHz": 0.181}, "H6": {"Vzz_1e21_V_per_m2": 2.84, "asymmetry": 0.06, "isotope": "2H", "quadrupole_coupling_size_MHz": 0.196, "highest_NQR_line_MHz": 0.15}, "H7": {"Vzz_1e21_V_per_m2": 2.82, "asymmetry": 0.05, "isotope": "2H", "quadrupole_coupling_size_MHz": 0.195, "highest_NQR_line_MHz": 0.149}, "H8": {"Vzz_1e21_V_per_m2": 2.85, "asymmetry": 0.19, "isotope": "2H", "quadrupole_coupling_size_MHz": 0.197, "highest_NQR_line_MHz": 0.157}, "H9": {"Vzz_1e21_V_per_m2": 2.82, "asymmetry": 0.04, "isotope": "2H", "quadrupole_coupling_size_MHz": 0.195, "highest_NQR_line_MHz": 0.148}, "H10": {"Vzz_1e21_V_per_m2": 2.76, "asymmetry": 0.07, "isotope": "2H", "quadrupole_coupling_size_MHz": 0.191, "highest_NQR_line_MHz": 0.146}, "I": {"Vzz_1e21_V_per_m2": 29.7, "asymmetry": 0.47, "isotope": "127I", "quadrupole_coupling_size_MHz": 494, "highest_NQR_line_MHz": 143}}}, "structure": {"cell": {"a": 8.018, "b": 8.976, "c": 10.096, "alpha": 74.92, "beta": 74.41, "gamma": 65.48}, "sites": [["Cu", "2i", 0.04, 0.499, 0.1184], ["C", "2i", 0.1194, 0.8091, 0.1079], ["C", "2i", 0.1776, 0.4423, 0.3652], ["C", "2i", 0.2048, 0.921, 0.6099], ["C", "2i", 0.1858, 0.6038, 0.2998], ["C", "2i", 0.1855, 0.9053, 0.1516], ["C", "2i", 0.2105, 0.1978, 0.4906], ["C", "2i", 0.266, 0.7803, 0.7083], ["C", "2i", 0.2674, 0.049, 0.5951], ["C", "2i", 0.2543, 0.6925, 0.3514], ["C", "2i", 0.2545, 0.8452, 0.2752], ["C", "2i", 0.3857, 0.7719, 0.7896], ["C", "2i", 0.4384, 0.9067, 0.7691], ["N", "2i", 0.1013, 0.3694, 0.3121], ["N", "2i", 0.1244, 0.2159, 0.389], ["N", "2i", 0.1198, 0.6611, 0.1787], ["N", "2i", 0.2441, 0.3387, 0.4795], ["N", "2i", 0.331, 0.3728, 0.565], ["N", "2i", 0.3829, 0.0418, 0.6734], ["H", "2i", 0.0664, 0.849, 0.0113], ["H", "2i", 0.1086, 0.9316, 0.5478], ["H", "2i", 0.1862, 1.0236, 0.0894], ["H", "2i", 0.218, 0.6794, 0.7239], ["H", "2i", 0.2275, 0.4477, 0.6302], ["H", "2i", 0.3102, 0.6411, 0.4466], ["H", "2i", 0.3075, 0.9171, 0.3121], ["H", "2i", 0.3864, 0.2603, 0.6271], ["H", "2i", 0.4357, 0.6644, 0.8684], ["H", "2i", 0.4701, 0.0944, 0.1682], ["I", "2i", 0.2928, 0.3409, 0.9319]], "relaxed_in": "r²SCAN+rVV10", "starting_structure": "a measured one from the Crystallography Open Database"}, "ground_state": {"method": "r²SCAN+rVV10", "program": "dft", "energy_above_hull_meV_per_atom": 248, "magnetic_order": "none"}, "notes_on_the_results": {"notes": ["By Löwdin's projections, Cu's d orbitals hold 9.81 electrons, and dxy + dx²−y² − (dxz + dyz)/2 − dz² is +0.03, with z along the axis of Vzz. These counts move charge from anions to cations, so they compare only between sites with like neighbours, and to about 0.03 electron. A positive imbalance makes Vzz more positive, but uneven p orbitals, which aren't counted, often outweigh it.", "Where the asymmetry is near 1, Vzz's sign and axis say little.", "The remaining notes are on the crystal's structure and ground state.", "Its volume ends 7% smaller and its cell's a ends 6% shorter than in the measured structure from which it began. The calculation leaves out thermal and zero-point expansion."]}, "run_times": {"this_property": ["r²SCAN+rVV10 single point with electric field gradients (60 atoms, 80 k-points): 41 s on 16 vCPUs (AMD EPYC).", "r²SCAN+rVV10 single point (60 atoms, 80 k-points): 87 s on 16 vCPUs (Intel Xeon).", "Together these used 34 vCPU-minutes."]}}